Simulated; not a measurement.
{"formula": "Hf2Sb3Te", "space_group": "Cm", "property": "optical response and colour of a metal", "method": {"name": "r²SCAN+rVV10", "program": "dft", "known_error": "In our tests on 21 metals, its reflectance near 633 nm missed the measured one by 4 percentage points in the median, but by 19 to 28 in copper, TiN and AuAl₂, and in an earlier test by 38 in VN."}, "notes": ["The spectrum is that of independent particles, without local fields or spin–orbit coupling. The free electrons' damping isn't calculated, but taken as 0.1 eV. The transitions between bands are smeared by 0.1 eV, and their lifetimes, which would smooth peaks and dips, are left out.", "A reflectance is a flat surface's at normal incidence, and the colour is that of its mirror reflection in daylight. They and ε are means over polarisations. The film is free-standing and has that mean ε, and the sunlight is AM1.5G. The sphere is far smaller than the wavelength, and a value for a range is a mean over photon energy. The dip is the lowest clear local minimum from 390 to 750 nm, and its place is only rough.", "The lowest plasmon is taken as the first energy at which ε₁ rises through zero with an ε₂ under 2, or under 5 if that zero is sharp. The strongest peak of energy loss can lie far higher. Over 8 eV ε₁ often grazes zero, so the plasmon can be many eV wide, and another zero could have counted. Its energy hasn't been tested against measurement."], "structure": {"cell": {"a": 10.51, "b": 3.701, "c": 8.657, "beta": 118.96}, "sites": [["Hf", "2a", 0, 0, 0], ["Hf", "2a", 0.3092, 0, 0.3769], ["Sb", "2a", 0.0067, 0, 0.6582], ["Sb", "2a", 0.3009, 0, 0.7193], ["Sb", "2a", 0.7474, 0, 0.0729], ["Te", "2a", 0.5616, 0, 0.2995]], "relaxed_in": "r²SCAN+rVV10", "starting_structure": "a calculated one from the Materials Project"}, "values": {"unscreened_plasma_energy_of_free_electrons_eV": 3.01, "least_unscreened_plasma_energy_over_polarisations_eV": 2.48, "polarisation_of_plasmon_and_onset": "in the direction in which the crystal conducts best", "lowest_plasmon_eV": 17.63, "interband_onset_eV": null, "reflectance_percent": {"450 nm": 47, "550 nm": 50, "633 nm": 45, "650 nm": 44}, "permittivity_at_633_nm": {"ε1": 15, "ε2": 15}, "dip_in_reflectance": {"wavelength_nm": 700, "reflectance_percent": 43}, "interband_ε2": {"0.5 eV": 39, "0.75 eV": 21, "1 eV": 16, "1.25 eV": 15, "1.5 eV": 14, "2 eV": 16, "3 eV": 17, "5 eV": 13}, "colour_CIELAB": {"L*": 75, "a*": -3, "b*": 1, "C*": 4}, "sunlight_absorbed_by_an_opaque_piece_percent": 53, "daylight_through_a_10_nm_film_percent": 22, "width_of_hyperbolic_range_eV": 0.0, "absorption_of_a_small_sphere_in_water_um2_per_um3": {"400 to 700 nm": 9.7, "700 to 1350 nm": 5.0}, "mean_interband_ε2_from_800_to_2500_nm": 19}, "ground_state": {"method": "r²SCAN+rVV10", "program": "dft", "energy_above_hull_meV_per_atom": 26, "magnetic_order": "none"}, "notes_on_the_results": {"notes": ["The free electrons' plasma energy is 3.01 eV (3.4 along a, 3.0 along b and 2.5 perpendicular to the ab plane). The plasmon is given for light polarised in the direction in which the crystal conducts best. That polarisation's ε₁ first rises through zero at 0.67 eV, but with an ε₂ of 25 that is too damped to count as a plasmon. The lowest zero that is sharp, or has little loss, is the plasmon at 17.63 eV.", "Up to 8 eV, the mean ε₂ of the transitions between bands has a local peak of 21 at 2.3 eV. For light polarised in the direction in which the crystal conducts best, the ε₂ of the transitions between bands is already over 1 at 0.3 eV, the lowest energy that is looked at, so no onset is given. A clear window, in which it stays under 1 just above the plasmon, is looked for only where the plasmon lies under 5 eV.", "At 633 nm, depending on the polarisation, the reflectance runs from 43 to 48%, a contrast of 6 points by the unrounded values.", "The absorption of a small sphere of it in water has no strong, clear peak between 0.5 and 5 eV, but rises to 41 μm² per μm³ by 5 eV. The sphere's plasmon needs ε₁ near −3.5 and a small ε₂.", "From 3.59 eV to 4.77 eV, ε₁ is negative for one polarisation and positive for another, and that is the widest of several such stretches. But to count as hyperbolic it has to be larger in size than ε₂ in both, and no such range is 0.05 eV wide. Within that stretch it comes nearest at 4.28 eV, where ε is −3.2 + 16i at 12° from a and 3.3 + 14i along b."]}, "run_times": {"this_property": ["r²SCAN+rVV10 single point with independent-particle optics (6 atoms, 400 k-points, 52 empty bands, k·p interpolation between the k-points): 7.7 min on one H100 GPU."]}}